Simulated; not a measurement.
{"formula": "MgIr4Zn2Sn", "space_group": "P4/mmm", "property": "plasma frequency and Fermi velocity", "method": {"name": "r²SCAN", "program": "The DFT code and BoltzTraP2 26.3.1", "known_error": "In our tests on 28 metals, its plasma frequencies missed the measured ones by 13% in the median and were mostly too high, most of all in the magnets Fe and FeSn, at 1.7 and 2.6 times the measured."}, "notes": ["BoltzTraP2 interpolated the bands from 168 irreducible k-points. The sums over the Fermi surface are at 300 K, without spin–orbit coupling. The plasma frequency is Drude's, unscreened. All electrons are taken to have one mean free path λ, which isn't calculated. Correlations that make electrons heavier are left out."], "structure": {"cell": {"a": 4.363, "c": 6.14}, "sites": [["Mg", "1a", 0, 0, 0], ["Ir", "4i", 0, 0.5, 0.2481], ["Zn", "1b", 0, 0, 0.5], ["Zn", "1c", 0.5, 0.5, 0], ["Sn", "1d", 0.5, 0.5, 0.5]], "relaxed_in": "r²SCAN", "starting_structure": "a calculated one from the Open Quantum Materials Database"}, "values": {"plasma_frequency_eV": 6.44, "rms_fermi_velocity_1e5_m_per_s": 9.99, "resistivity_times_mean_free_path_1e-16_ohm_m2": 12.0, "lowest_plasma_frequency_eV": 6.15, "highest_plasma_frequency_eV": 6.58, "resistivity_times_mean_free_path_along_best_axis_1e-16_ohm_m2": 11.4, "resistivity_times_mean_free_path_along_worst_axis_1e-16_ohm_m2": 13.3}, "ground_state": {"method": "r²SCAN", "program": "dft", "energy_above_hull_meV_per_atom": 31, "magnetic_order": "none"}, "notes_on_the_results": {"notes": ["The plasma frequency is 6.58 eV in the ab plane and 6.15 along c, with a root mean square of 6.44. On their own k-mesh, these sums have 0.23 states per eV and atom at the Fermi level.", "The resistivity times λ is 11.4 × 10⁻¹⁶ Ω m² in the ab plane and 13.3 along c, with a harmonic mean of 12.0."]}, "run_times": {"this_property": ["r²SCAN single point with band energies, 2 runs (8 atoms, 392 k-points): 16 s (bands at 75 k-points) and 19 s (bands at 168 k-points) on 4 vCPUs (AMD EPYC).", "r²SCAN single point with band energies (8 atoms, 392 k-points, bands at 320 k-points): 10 s on 16 vCPUs (AMD EPYC).", "BoltzTraP2, band interpolation and Boltzmann transport, 2 runs (8 atoms, 5 bands): 12 s (75 irreducible k-points) and 12 s (168 irreducible k-points) on 4 vCPUs (AMD EPYC).", "Together these used 6.6 vCPU-minutes."]}}